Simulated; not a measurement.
{"series": "WBr* + H* → W* + HBr*, on the clean faces of conductors", "what_changes": "the face", "about": "These values are gathered from the members' own records, and the series may have further members that aren't given here. A pair of members is compared in the methods that have both. The methods disagree on it if two put it in opposite orders, each by more than any stated margin, and it's otherwise too close to tell if one is within that margin. Signs are counted likewise. A percentage is null where the mean size is within the margin. Agreement between methods doesn't show that they're right.", "quantities": [{"quantity": "the reaction's energy, in eV", "methods_and_checks": ["Plane-wave PAW DFT. rev-vdW-DF2 made the structures and vibrations, from starts that learned potentials proposed, and r²SCAN+rVV10, optB88-vdW and RPBE are single points on those structures. optB88-vdW is close kin to rev-vdW-DF2, so their agreement shows little, and RPBE has no dispersion, so it binds large fragments too weakly. A star marks what is adsorbed. Each fragment is alone in its cell on a clean face, where a film that grows is crowded and rough. Energies are electronic, with no zero-point energy unless they say so. Against 9 binding energies of H, O and small molecules on Ru, Rh and Ir, derived from measurements, the mean absolute error was 0.33 eV (29% of the mean size) in rev-vdW-DF2, 0.49 (43%) in r²SCAN+rVV10, 0.33 (29%) in optB88-vdW and 0.29 (25%) in RPBE. In rev-vdW-DF2, all of them were too strong. RPBE's error is mostly that of NH₃ and two alkanes, which it binds too weakly or not at all. In rev-vdW-DF2, 7 differences between them of over 0.2 eV (0.61 on average) were 25% off, and 100% had the right sign. So rev-vdW-DF2 missed our pass mark (0.2 eV and 25%, with differences under 50% off and 85% right in sign). Trends between faces are barely tested. No measured case had a halogen, a precursor or a large ligand, or was on Mo or a compound. In all 26 whole reactions that were checked against tabulated enthalpies (of metal halides, carbonyls and RuO₄), all four methods put the way from the gaseous precursor to the film too far uphill, by a mean 1.6 to 1.9 eV a molecule (47% to 57% of the mean size). Their spread doesn't show this error, and how it's shared among the steps is unknown."], "members": [{"member": "W(110)", "rev-vdW-DF2": 2.31, "r²SCAN+rVV10": 2.59, "optB88-vdW": 2.32, "RPBE": 2.48}, {"member": "tetragonal WSi₂(112)", "rev-vdW-DF2": 2.86, "r²SCAN+rVV10": 3.16, "optB88-vdW": 2.89, "RPBE": 2.91}], "agreement": {"margin": 0.05, "all methods but RPBE": {"on_each_member's_sign": {"agree": 2, "disagree": 0}, "on_each_pair's_order": {"agree": 1, "disagree": 0}}, "all methods": {"on_each_member's_sign": {"agree": 2, "disagree": 0}, "on_each_pair's_order": {"agree": 1, "disagree": 0}}, "r²SCAN+rVV10 against rev-vdW-DF2": {"on_each_member's_sign": {"agree": 2, "disagree": 0}, "on_each_pair's_order": {"agree": 1, "disagree": 0}, "mean_difference": 0.29, "mean_absolute_difference_as_percent_of_the_mean_size": 11.2, "mean_absolute_difference_in_changes_between_members_as_percent_of_their_mean_size": 3.6}, "optB88-vdW against rev-vdW-DF2": {"on_each_member's_sign": {"agree": 2, "disagree": 0}, "on_each_pair's_order": {"agree": 1, "disagree": 0}, "mean_difference": 0.02, "mean_absolute_difference_as_percent_of_the_mean_size": 0.8, "mean_absolute_difference_in_changes_between_members_as_percent_of_their_mean_size": 3.6}, "RPBE against rev-vdW-DF2": {"on_each_member's_sign": {"agree": 2, "disagree": 0}, "on_each_pair's_order": {"agree": 1, "disagree": 0}, "mean_difference": 0.11, "mean_absolute_difference_as_percent_of_the_mean_size": 4.3, "mean_absolute_difference_in_changes_between_members_as_percent_of_their_mean_size": 21.8}}}, {"quantity": "the barrier, as the rise from the reactants to the highest of them, the top and the products, in eV", "methods_and_checks": ["Plane-wave PAW DFT. rev-vdW-DF2 made the structures and vibrations, from starts that learned potentials proposed, and r²SCAN+rVV10, optB88-vdW and RPBE are single points on those structures. optB88-vdW is close kin to rev-vdW-DF2, so their agreement shows little, and RPBE has no dispersion, so it binds large fragments too weakly. A star marks what is adsorbed. Each fragment is alone in its cell on a clean face, where a film that grows is crowded and rough. Energies are electronic, with no zero-point energy unless they say so. Against 15 barriers of small molecules on Ru, Rh, Ir and NiAl, derived from measurements (three are those of functionals that match molecular beams, one of them RPBE), the mean absolute error was 0.41 eV (46% of the mean size) in rev-vdW-DF2, 0.50 (55%) in r²SCAN+rVV10, 0.35 (39%) in optB88-vdW and 0.16 (18%) in RPBE. On average rev-vdW-DF2 put the 7 from the gas 0.56 eV (77%) too low, the 5 splittings on the surface 0.29 eV (31%) too low and the 3 recombinations 0.28 eV (22%) too high. In rev-vdW-DF2, 29 differences between them of over 0.2 eV (0.87 on average) were 58% off, and 86% had the right sign. So rev-vdW-DF2 missed our pass mark (0.2 eV and 25%, with differences under 50% off and 85% right in sign). RPBE met it. Trends between faces are barely tested. No measured case had a halogen, a precursor or a large ligand, or was on Mo or a silicide. In all 26 whole reactions that were checked against tabulated enthalpies (of metal halides, carbonyls and RuO₄), all four methods put the way from the gaseous precursor to the film too far uphill, by a mean 1.6 to 1.9 eV a molecule (47% to 57% of the mean size). Their spread doesn't show this error, and how it's shared among the steps is unknown."], "members": [{"member": "W(110)", "note": "The minimum just before the top, with the reactants side by side, lies 0.20 eV below them apart, so the barrier from there is that much higher.", "rev-vdW-DF2": 2.54, "r²SCAN+rVV10": 2.84, "optB88-vdW": 2.56, "RPBE": 2.77}, {"member": "tetragonal WSi₂(112)", "note": "In DFT a rough band between a minimum of the reactants and one of the products showed no saddle above both, so the top is the highest minimum on it.", "rev-vdW-DF2": 2.86, "r²SCAN+rVV10": 3.16, "optB88-vdW": 2.89, "RPBE": 2.91}], "agreement": {"margin": 0.05, "all methods but RPBE": {"on_each_member's_sign": {"agree": 2, "disagree": 0}, "on_each_pair's_order": {"agree": 1, "disagree": 0}}, "all methods": {"on_each_member's_sign": {"agree": 2, "disagree": 0}, "on_each_pair's_order": {"agree": 1, "disagree": 0}}, "r²SCAN+rVV10 against rev-vdW-DF2": {"on_each_member's_sign": {"agree": 2, "disagree": 0}, "on_each_pair's_order": {"agree": 1, "disagree": 0}, "mean_difference": 0.3, "mean_absolute_difference_as_percent_of_the_mean_size": 11.1, "mean_absolute_difference_in_changes_between_members_as_percent_of_their_mean_size": 0.0}, "optB88-vdW against rev-vdW-DF2": {"on_each_member's_sign": {"agree": 2, "disagree": 0}, "on_each_pair's_order": {"agree": 1, "disagree": 0}, "mean_difference": 0.025, "mean_absolute_difference_as_percent_of_the_mean_size": 0.9, "mean_absolute_difference_in_changes_between_members_as_percent_of_their_mean_size": 3.1}, "RPBE against rev-vdW-DF2": {"on_each_member's_sign": {"agree": 2, "disagree": 0}, "on_each_pair's_order": {"agree": 1, "disagree": 0}, "mean_difference": 0.14, "mean_absolute_difference_as_percent_of_the_mean_size": 5.2, "mean_absolute_difference_in_changes_between_members_as_percent_of_their_mean_size": 56.2}}}]}